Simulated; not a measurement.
{"material": "AuGa on AlGaN₂(0001)", "family": "contacts to nitride semiconductors", "design": {"semiconductor": "AlGaN2", "face": "(0001)", "contact": "AuGa"}, "name": "AuGa on AlGaN₂(0001)", "semiconductor": "AlGaN2", "semiconductor_face": "(0001)", "contact": "AuGa", "contact_structure": "relaxed from COD 9008926", "contact_space_group": "Pnma", "spin": "none, so any magnetic order is left out", "terminating_element": null, "segregated_element": null, "method": "Periodic cells of alternating semiconductor and contact, each with two interfaces and its own orientation of the contact, which takes the strain. The learned potential PET-MAD chose each cell's endings and arrangement. Our DFT code then relaxed all but the semiconductor's middle in r²SCAN (PAW, 480 eV). A barrier joins r²SCAN's Fermi level to the bulk's HSE06 band edges through the electrostatic potential in that middle, with spin–orbit coupling in the valence edge. It is the named face's, and the interface energy is the mean of that face's and the opposite one's. The interface energy is against the bulk semiconductor and the strained contact, whose strain energy is the learned potential's, at the chemical potentials given, which are in the middle of any range that is left free, and against the pure element for any added atoms. That with no reservoir has each cell at the potentials that favour it least, of those that the two crystals allow with the difference between the two mixed elements held as given. A relaxation has settled once its forces are under 0.12 eV/Å and the next step promises under 0.03 eV, or once they are under 0.35 eV/Å and two steps have gained under 0.03 eV.", "check_against_measurements": {"summary": "This method failed its comparison with measurements on such contacts. Against published electron barriers of 13 contacts on GaN and AlN, it was 1.16 eV off (root mean square), though studies of n-type and p-type layers differ by more than that among themselves. Within one study, the difference between two contacts was 1.00 eV off, which is worse than the 0.42 eV of predicting none. AlGaN₂, BN, most compounds and interface energies are unchecked. That comparison came before the search was made to favour stoichiometric faces, and a rerun of most of its cases was still worse than predicting none. The calculated gaps of GaN and AlN are 3.15 and 5.61 eV, against a measured 3.43 (Liu et al., MRS Proceedings) and 6.02 (Physical Review B 82, 075208, 2010). So these values are this method's, and aren't known to be a real contact's.", "properties": {}}, "notes": ["across this face the ordered alloy is a stack of pure planes, and each face is tried with only three of its four endings, so which parent compound's layer the contact meets, and a surplus of up to a plane, needn't be a preference", "on this polar face the barrier is rough, as the potential's slope in the semiconductor's middle is followed in a straight line to the face", "every interface is clean and at 0 K; the search lets the outer 3 to 4 Å of each crystal mix, which for a reactive metal can take up most or all of the contact, as that may be only 11 Å thick", "the search is short and can miss the lowest arrangement, and the barriers have no image lowering or band bending", "the k-mesh is shifted to leave out the zone's centre, so states at a band's very edge aren't sampled; a negative barrier means that the Fermi level lies in the band, and its size is rough", "VASP supplied the band edges' small steps from the k-mesh to the true extrema, and the spin–orbit shift", "the two mixed elements' chemical potentials differ as the energies of formation of AlN and GaN do, or as nearly as the contact allows", "in choosing the cells, any more or less N than a stoichiometric face has was priced at whichever end of the semiconductor's range of chemical potentials favours it least", "AlGaN₂ is an ordered crystal, which stands for the alloy with equal parts", "the search could add or remove outer atoms, so the element that meets the contact needn't be the one that usually ends this face"], "electron_barrier_eV": 1.68, "hole_barrier_eV": 2.5, "hse06_band_gap_eV": 4.18, "interface_energy_J_per_m2": 1.31, "interface_energy_with_no_reservoir_J_per_m2": 1.34, "values_are": "means over the cells", "cells_without_a_result": 0, "barrier_standard_error_eV": 0.19, "barrier_standard_error_is": "from the 0.27 eV by which such a contact's cells usually scatter", "chemical_potentials_against_the_elements_eV": {"Al": -2.18, "Ga": -0.22, "N": -1.07, "Au": -0.22}, "cells": [{"contact_face": "(100)", "contact_strains_percent": [0.7, -0.9], "area_angstrom2": 68.5, "formula": "Al32Au30Ga70N72", "electron_barrier_eV": 1.7, "hole_barrier_eV": 2.48, "interface_energy_J_per_m2": 1.22, "rough_electron_barrier_at_the_opposite_face_eV": 1.68, "k_mesh": [4, 4, 1], "largest_force_eV_per_angstrom": 0.076, "relaxation_settled": true, "thickest_mixed_layer_angstrom": 0.0, "contact_atoms": 60, "contact_atoms_over_3.6_angstrom_from_the_semiconductors": 43, "structure_from_the_learned_potential": {"lattice_angstrom": [[6.291, 0.0, 0.0], [0.0, 10.896, 0.0], [-0.319, 2.827, 39.066]], "species": ["Ga", "Ga", "Ga", "Au", "Au", "Au", "Au", "Au", "Au", "Ga", "Ga", "Ga", "Ga", "Ga", "Ga", "N", "N", "N", "N", "N", "N", "N", "N", "Ga", "Ga", "Ga", "Ga", "Ga", "Ga", "Ga", "Ga", "N", "N", "N", "N", "N", "N", "N", "N", "Al", "Al", "Al", "Al", "Al", "Al", "Al", "Al", "N", "N", "N", "N", "N", "N", "N", "N", "Ga", "Ga", "Ga", "Ga", "Ga", "Ga", "Ga", "Ga", "N", "N", "N", "N", "N", "N", "N", "N", "Al", "Al", "Al", "Al", "Al", "Al", "Al", "Al", "N", "N", "N", "N", "N", "N", "N", "N", "Ga", "Ga", "Ga", "Ga", "Ga", "Ga", "Ga", "Ga", "N", "N", "N", "N", "N", "N", "N", "N", "Al", "Al", "Al", "Al", "Al", "Al", "Al", "Al", "N", "N", "N", "N", "N", "N", "N", "N", "Ga", "Ga", "Ga", "Ga", "Ga", "Ga", "Ga", "Ga", "N", "N", "N", "N", "N", "N", "N", "N", "Al", "Al", "Al", "Al", "Al", "Al", "Al", "Al", "N", "N", "N", "N", "N", "N", "N", "N", "Ga", "Ga", "Ga", "Ga", "Ga", "Ga", "Ga", "Ga", "Au", "Au", "Au", "Au", "Au", "Au", "Ga", "Ga", "Ga", "Ga", "Ga", "Ga", "Au", "Au", "Au", "Au", "Au", "Au", "Ga", "Ga", "Ga", "Ga", "Ga", "Ga", "Au", "Au", "Au", "Au", "Au", "Au", "Ga", "Ga", "Ga", "Ga", "Ga", "Ga", "Au", "Au", "Au", "Au", "Au", "Au", "Ga", "Ga", "Ga"], "cartesian_positions_angstrom": [[0.242, 4.149, -14.997], [0.331, 1.325, -14.923], [6.07, 8.146, -14.75], [4.022, 1.132, -14.149], [3.871, 4.189, -14.161], [1.548, 10.164, -14.074], [1.546, 6.144, -14.074], [1.157, 2.86, -12.887], [4.826, 8.163, -12.568], [5.998, 5.74, -12.452], [5.99, 10.565, -12.452], [1.942, 8.143, -12.47], [4.946, 2.734, -12.442], [3.412, 5.875, -12.374], [3.372, 10.429, -12.358], [1.566, 2.728, -10.63], [4.727, 2.725, -10.548], [6.266, 10.883, -10.543], [6.276, 5.46, -10.547], [1.59, 8.163, -10.537], [3.148, 10.859, -10.499], [3.152, 5.483, -10.504], [4.72, 8.18, -10.327], [3.117, 1.821, -9.951], [1.57, 4.524, -9.94], [0.034, 1.815, -9.898], [1.554, 9.98, -9.855], [4.715, 4.544, -9.851], [0.019, 7.267, -9.822], [3.144, 7.279, -9.763], [4.724, 9.994, -9.753], [3.142, 1.815, -7.963], [1.572, 4.538, -7.953], [0.003, 1.811, -7.937], [4.719, 4.536, -7.913], [1.565, 9.986, -7.905], [0.016, 7.259, -7.875], [4.72, 10.001, -7.837], [3.137, 7.262, -7.841], [1.576, 2.726, -7.351], [4.714, 2.713, -7.344], [0.01, 5.438, -7.32], [4.725, 8.168, -7.29], [3.135, 0.015, -7.314], [3.136, 5.434, -7.314], [6.296, 0.012, -7.297], [1.57, 8.175, -7.28], [0.003, 0.007, -5.421], [3.138, 0.008, -5.431], [1.572, 2.725, -5.455], [0.001, 5.442, -5.435], [4.716, 2.72, -5.452], [3.142, 5.44, -5.431], [1.57, 8.178, -5.408], [4.72, 8.171, -5.413], [4.716, 9.993, -4.756], [1.572, 9.994, -4.746], [0.001, 1.824, -4.76], [4.718, 4.534, -4.761], [3.143, 1.822, -4.76], [1.571, 4.534, -4.757], [-0.0, 7.258, -4.75], [3.146, 7.259, -4.753], [4.718, 9.988, -2.798], [1.573, 9.988, -2.798], [0.0, 1.816, -2.798], [4.718, 4.54, -2.798], [3.145, 1.816, -2.798], [1.573, 4.54, -2.798], [0.0, 7.264, -2.798], [3.145, 7.264, -2.798], [0.0, 0.0, -2.226], [3.145, 0.0, -2.226], [1.573, 2.724, -2.226], [0.0, 5.448, -2.226], [4.718, 2.724, -2.226], [3.145, 5.448, -2.226], [1.573, 8.172, -2.226], [4.718, 8.172, -2.226], [0.0, 0.0, -0.334], [3.145, 0.0, -0.334], [1.573, 2.724, -0.334], [0.0, 5.448, -0.334], [4.718, 2.724, -0.334], [3.145, 5.448, -0.334], [1.573, 8.172, -0.334], [4.718, 8.172, -0.334], [4.718, 9.988, 0.334], [1.573, 9.988, 0.334], [0.0, 1.816, 0.334], [4.718, 4.54, 0.334], [3.145, 1.816, 0.334], [1.573, 4.54, 0.334], [0.0, 7.264, 0.334], [3.145, 7.264, 0.334], [4.718, 9.988, 2.3], [1.573, 9.988, 2.3], [0.0, 1.816, 2.3], [4.718, 4.54, 2.3], [3.145, 1.816, 2.3], [1.573, 4.54, 2.3], [0.0, 7.264, 2.3], [3.145, 7.264, 2.3], [0.0, 0.0, 2.872], [3.145, 0.0, 2.872], [1.573, 2.724, 2.872], [0.0, 5.448, 2.872], [4.718, 2.724, 2.872], [3.145, 5.448, 2.872], [1.573, 8.172, 2.872], [4.718, 8.172, 2.872], [-0.001, 0.002, 4.77], [3.143, 0.001, 4.773], [1.572, 2.727, 4.772], [-0.005, 5.451, 4.774], [4.72, 2.722, 4.77], [3.147, 5.449, 4.772], [1.569, 8.169, 4.777], [4.72, 8.175, 4.775], [4.718, 9.994, 5.424], [1.569, 9.989, 5.42], [0.002, 1.816, 5.425], [4.717, 4.534, 5.424], [3.147, 1.82, 5.42], [1.57, 4.545, 5.419], [-0.003, 7.263, 5.429], [3.149, 7.266, 5.419], [3.157, 7.269, 7.395], [1.567, 4.556, 7.392], [1.566, 9.982, 7.396], [4.715, 4.523, 7.402], [4.718, 9.999, 7.402], [3.149, 1.821, 7.394], [0.011, 1.813, 7.402], [6.284, 7.26, 7.427], [1.585, 8.169, 7.935], [4.712, 8.193, 7.952], [1.581, 2.741, 7.938], [6.276, 5.43, 7.954], [3.134, 0.007, 7.939], [3.149, 5.45, 7.947], [4.727, 2.705, 7.966], [0.003, 0.002, 7.969], [3.1, 0.006, 9.833], [3.16, 5.457, 9.838], [1.592, 2.786, 9.832], [1.594, 8.139, 9.85], [4.724, 8.227, 9.888], [4.749, 2.665, 9.887], [6.237, 5.426, 9.893], [0.006, 10.894, 9.89], [6.287, 7.262, 10.364], [0.075, 1.816, 10.547], [3.123, 1.817, 10.544], [4.687, 10.064, 10.555], [4.667, 4.479, 10.563], [1.564, 9.965, 10.55], [1.582, 4.582, 10.552], [3.173, 7.25, 10.567], [1.578, 1.787, 12.777], [3.877, -0.014, 12.904], [3.83, 3.708, 12.915], [1.56, 5.462, 12.942], [1.587, 9.141, 12.951], [3.761, 7.277, 13.036], [5.458, 1.855, 13.502], [5.468, 9.061, 13.529], [5.454, 5.5, 13.551], [2.062, 0.08, 14.806], [2.033, 3.588, 14.801], [1.971, 7.29, 14.911], [4.477, 3.618, 15.849], [4.494, 7.28, 15.843], [4.496, 0.055, 15.857], [0.472, 1.827, 15.851], [0.487, 9.174, 15.882], [0.488, 5.407, 15.898], [2.97, 1.811, 16.981], [2.988, 5.445, 16.961], [3.01, 9.142, 16.937], [6.087, 0.024, 17.889], [6.126, 3.627, 17.862], [6.15, 7.287, 17.823], [3.684, 0.018, 19.049], [3.676, 3.599, 18.918], [3.692, 7.329, 18.877], [1.311, 1.805, 18.986], [1.322, 5.465, 18.991], [1.327, 9.111, 18.942], [5.197, 1.839, 20.128], [5.092, 5.469, 19.995], [5.211, 9.092, 20.101], [1.95, 0.005, 20.998], [1.996, 3.553, 20.923], [2.01, 7.378, 20.894], [4.404, 0.019, 22.128], [4.496, 3.664, 22.052], [4.473, 7.273, 22.031], [0.468, 1.789, 22.204], [0.515, 5.472, 21.917], [0.46, 9.126, 22.191], [2.982, 1.885, 23.148], [2.836, 5.459, 22.981], [2.972, 9.067, 23.132]]}, "structure_relaxed_in_r2scan": {"lattice_angstrom": [[6.291, 0.0, 0.0], [0.0, 10.896, 0.0], [-0.34, 2.784, 39.006]], "species": ["Ga", "Ga", "Ga", "Au", "Au", "Au", "Au", "Au", "Au", "Ga", "Ga", "Ga", "Ga", "Ga", "Ga", "N", "N", "N", "N", "N", "N", "N", "N", "Ga", "Ga", "Ga", "Ga", "Ga", "Ga", "Ga", "Ga", "N", "N", "N", "N", "N", "N", "N", "N", "Al", "Al", "Al", "Al", "Al", "Al", "Al", "Al", "N", "N", "N", "N", "N", "N", "N", "N", "Ga", "Ga", "Ga", "Ga", "Ga", "Ga", "Ga", "Ga", "N", "N", "N", "N", "N", "N", "N", "N", "Al", "Al", "Al", "Al", "Al", "Al", "Al", "Al", "N", "N", "N", "N", "N", "N", "N", "N", "Ga", "Ga", "Ga", "Ga", "Ga", "Ga", "Ga", "Ga", "N", "N", "N", "N", "N", "N", "N", "N", "Al", "Al", "Al", "Al", "Al", "Al", "Al", "Al", "N", "N", "N", "N", "N", "N", "N", "N", "Ga", "Ga", "Ga", "Ga", "Ga", "Ga", "Ga", "Ga", "N", "N", "N", "N", "N", "N", "N", "N", "Al", "Al", "Al", "Al", "Al", "Al", "Al", "Al", "N", "N", "N", "N", "N", "N", "N", "N", "Ga", "Ga", "Ga", "Ga", "Ga", "Ga", "Ga", "Ga", "Au", "Au", "Au", "Au", "Au", "Au", "Ga", "Ga", "Ga", "Ga", "Ga", "Ga", "Au", "Au", "Au", "Au", "Au", "Au", "Ga", "Ga", "Ga", "Ga", "Ga", "Ga", "Au", "Au", "Au", "Au", "Au", "Au", "Ga", "Ga", "Ga", "Ga", "Ga", "Ga", "Au", "Au", "Au", "Au", "Au", "Au", "Ga", "Ga", "Ga"], "cartesian_positions_angstrom": [[0.299, 4.123, -14.93], [0.366, 1.319, -14.883], [6.085, 8.155, -14.746], [4.055, 1.113, -14.141], [3.914, 4.26, -14.164], [1.551, 10.123, -14.046], [1.54, 6.186, -14.053], [1.121, 2.794, -12.826], [4.875, 8.168, -12.544], [5.962, 5.724, -12.481], [5.962, 10.584, -12.475], [1.932, 8.146, -12.45], [4.874, 2.755, -12.433], [3.422, 5.894, -12.37], [3.392, 10.432, -12.359], [1.561, 2.725, -10.597], [4.72, 2.728, -10.528], [6.263, 10.883, -10.537], [6.271, 5.46, -10.546], [1.596, 8.163, -10.515], [3.148, 10.859, -10.487], [3.152, 5.486, -10.491], [4.727, 8.18, -10.295], [3.113, 1.816, -9.945], [1.566, 4.53, -9.953], [0.026, 1.811, -9.898], [1.549, 9.985, -9.864], [4.715, 4.55, -9.849], [0.019, 7.262, -9.828], [3.152, 7.279, -9.759], [4.725, 9.992, -9.756], [3.14, 1.814, -7.947], [1.571, 4.538, -7.944], [0.0, 1.812, -7.924], [4.718, 4.537, -7.899], [1.564, 9.985, -7.896], [0.02, 7.255, -7.863], [4.719, 10.003, -7.825], [3.136, 7.261, -7.827], [1.574, 2.728, -7.354], [4.713, 2.714, -7.343], [0.011, 5.438, -7.32], [4.728, 8.168, -7.3], [3.134, 0.013, -7.315], [3.134, 5.434, -7.315], [6.296, 0.012, -7.299], [1.57, 8.176, -7.282], [0.004, 0.008, -5.413], [3.139, 0.007, -5.422], [1.573, 2.725, -5.448], [0.001, 5.442, -5.426], [4.716, 2.72, -5.442], [3.143, 5.44, -5.423], [1.572, 8.178, -5.4], [4.722, 8.171, -5.41], [4.716, 9.992, -4.761], [1.573, 9.994, -4.749], [0.001, 1.824, -4.763], [4.718, 4.534, -4.764], [3.142, 1.821, -4.763], [1.572, 4.534, -4.759], [0.0, 7.259, -4.754], [3.147, 7.26, -4.758], [4.718, 9.988, -2.798], [1.573, 9.988, -2.798], [0.0, 1.816, -2.798], [4.718, 4.54, -2.798], [3.145, 1.816, -2.798], [1.573, 4.54, -2.798], [0.0, 7.264, -2.798], [3.145, 7.264, -2.798], [0.0, 0.0, -2.226], [3.145, 0.0, -2.226], [1.573, 2.724, -2.226], [0.0, 5.448, -2.226], [4.718, 2.724, -2.226], [3.145, 5.448, -2.226], [1.573, 8.172, -2.226], [4.718, 8.172, -2.226], [0.0, 0.0, -0.334], [3.145, 0.0, -0.334], [1.573, 2.724, -0.334], [0.0, 5.448, -0.334], [4.718, 2.724, -0.334], [3.145, 5.448, -0.334], [1.573, 8.172, -0.334], [4.718, 8.172, -0.334], [4.718, 9.988, 0.334], [1.573, 9.988, 0.334], [0.0, 1.816, 0.334], [4.718, 4.54, 0.334], [3.145, 1.816, 0.334], [1.573, 4.54, 0.334], [0.0, 7.264, 0.334], [3.145, 7.264, 0.334], [4.718, 9.988, 2.3], [1.573, 9.988, 2.3], [0.0, 1.816, 2.3], [4.718, 4.54, 2.3], [3.145, 1.816, 2.3], [1.573, 4.54, 2.3], [0.0, 7.264, 2.3], [3.145, 7.264, 2.3], [0.0, 0.0, 2.872], [3.145, 0.0, 2.872], [1.573, 2.724, 2.872], [0.0, 5.448, 2.872], [4.718, 2.724, 2.872], [3.145, 5.448, 2.872], [1.573, 8.172, 2.872], [4.718, 8.172, 2.872], [0.001, 0.007, 4.763], [3.144, 0.007, 4.766], [1.575, 2.736, 4.766], [-0.003, 5.458, 4.768], [4.724, 2.73, 4.764], [3.15, 5.455, 4.77], [1.571, 8.175, 4.771], [4.723, 8.182, 4.769], [4.72, 10.001, 5.427], [1.57, 9.995, 5.425], [0.005, 1.822, 5.427], [4.722, 4.542, 5.433], [3.15, 1.827, 5.422], [1.57, 4.555, 5.425], [-0.002, 7.269, 5.438], [3.151, 7.274, 5.425], [3.159, 7.283, 7.389], [1.568, 4.572, 7.386], [1.569, 9.996, 7.388], [4.723, 4.538, 7.4], [4.718, 10.015, 7.39], [3.154, 1.837, 7.381], [0.017, 1.824, 7.386], [6.285, 7.273, 7.419], [1.584, 8.183, 7.951], [4.715, 8.211, 7.968], [1.584, 2.755, 7.945], [6.281, 5.45, 7.986], [3.136, 0.025, 7.949], [3.152, 5.463, 7.957], [4.736, 2.717, 7.977], [0.004, 0.016, 7.979], [3.1, 0.041, 9.832], [3.165, 5.476, 9.834], [1.6, 2.808, 9.821], [1.594, 8.162, 9.85], [4.721, 8.257, 9.884], [4.767, 2.674, 9.875], [6.25, 5.455, 9.924], [0.007, 10.908, 9.881], [6.281, 7.302, 10.432], [0.088, 1.829, 10.58], [3.131, 1.854, 10.567], [4.689, 10.088, 10.571], [4.672, 4.493, 10.59], [1.57, 9.994, 10.564], [1.604, 4.59, 10.566], [3.17, 7.269, 10.566], [1.494, 1.674, 12.759], [3.829, -0.092, 12.899], [3.72, 3.629, 12.816], [1.446, 5.386, 12.988], [1.512, 9.105, 12.943], [3.707, 7.204, 13.002], [5.394, 1.819, 13.484], [5.397, 8.983, 13.617], [5.312, 5.377, 13.743], [2.032, 0.045, 14.81], [2.035, 3.508, 14.776], [1.962, 7.25, 14.899], [4.47, 3.63, 15.759], [4.486, 7.227, 15.797], [4.476, 0.021, 15.806], [0.455, 1.807, 15.808], [0.492, 9.118, 15.879], [0.556, 5.362, 15.938], [3.009, 1.808, 17.003], [3.018, 5.409, 17.021], [3.036, 9.098, 16.95], [6.067, 0.016, 17.847], [6.07, 3.59, 17.836], [6.11, 7.245, 17.816], [3.68, 0.001, 18.982], [3.666, 3.581, 18.95], [3.674, 7.305, 18.896], [1.295, 1.791, 18.943], [1.297, 5.431, 18.996], [1.304, 9.089, 18.907], [5.185, 1.81, 20.141], [5.133, 5.452, 20.025], [5.194, 9.075, 20.115], [2.016, -0.017, 20.947], [2.03, 3.516, 20.946], [2.056, 7.361, 20.927], [4.43, 0.0, 22.083], [4.542, 3.656, 22.051], [4.527, 7.249, 22.038], [0.536, 1.734, 22.143], [0.58, 5.443, 21.924], [0.527, 9.123, 22.127], [2.998, 1.857, 23.133], [2.869, 5.441, 22.987], [2.98, 9.065, 23.107]]}}, {"contact_face": "(001)", "contact_strains_percent": [1.6, 0.7], "area_angstrom2": 68.5, "formula": "Al32Au24Ga66N72", "electron_barrier_eV": 1.66, "hole_barrier_eV": 2.52, "interface_energy_J_per_m2": 1.41, "rough_electron_barrier_at_the_opposite_face_eV": 1.77, "k_mesh": [4, 4, 1], "largest_force_eV_per_angstrom": 0.086, "relaxation_settled": true, "thickest_mixed_layer_angstrom": 0.0, "contact_atoms": 50, "contact_atoms_over_3.6_angstrom_from_the_semiconductors": 32, "structure_from_the_learned_potential": {"lattice_angstrom": [[6.291, 0.0, 0.0], [0.0, 10.896, 0.0], [0.591, 3.969, 36.496]], "species": ["Ga", "Ga", "Ga", "Au", "Au", "Au", "Au", "Au", "Au", "Ga", "Ga", "Ga", "Ga", "Ga", "Ga", "N", "N", "N", "N", "N", "N", "N", "N", "Ga", "Ga", "Ga", "Ga", "Ga", "Ga", "Ga", "Ga", "N", "N", "N", "N", "N", "N", "N", "N", "Al", "Al", "Al", "Al", "Al", "Al", "Al", "Al", "N", "N", "N", "N", "N", "N", "N", "N", "Ga", "Ga", "Ga", "Ga", "Ga", "Ga", "Ga", "Ga", "N", "N", "N", "N", "N", "N", "N", "N", "Al", "Al", "Al", "Al", "Al", "Al", "Al", "Al", "N", "N", "N", "N", "N", "N", "N", "N", "Ga", "Ga", "Ga", "Ga", "Ga", "Ga", "Ga", "Ga", "N", "N", "N", "N", "N", "N", "N", "N", "Al", "Al", "Al", "Al", "Al", "Al", "Al", "Al", "N", "N", "N", "N", "N", "N", "N", "N", "Ga", "Ga", "Ga", "Ga", "Ga", "Ga", "Ga", "Ga", "N", "N", "N", "N", "N", "N", "N", "N", "Al", "Al", "Al", "Al", "Al", "Al", "Al", "Al", "N", "N", "N", "N", "N", "N", "N", "Ga", "N", "Ga", "Ga", "Ga", "Ga", "Ga", "Ga", "Ga", "Au", "Au", "Au", "Au", "Au", "Au", "Ga", "Ga", "Ga", "Ga", "Ga", "Ga", "Ga", "Ga", "Au", "Au", "Au", "Au", "Au", "Au", "Ga", "Ga", "Ga", "Ga", "Ga", "Ga", "Au", "Au", "Au", "Au", "Au", "Au", "Ga", "Ga", "Ga"], "cartesian_positions_angstrom": [[3.662, 6.557, -15.185], [3.105, 2.542, -14.753], [3.596, 9.355, -14.968], [1.536, 4.7, -14.503], [1.008, 9.619, -14.102], [4.746, 0.572, -14.095], [4.678, 4.589, -13.882], [4.369, 7.776, -12.902], [1.676, 2.565, -12.664], [0.106, 5.768, -12.469], [5.131, 2.652, -12.42], [2.927, 5.598, -12.389], [1.624, 7.947, -12.4], [0.24, 0.338, -12.361], [2.86, 0.174, -12.515], [6.292, 5.459, -10.535], [4.752, 2.709, -10.518], [4.703, 8.143, -10.613], [3.119, 5.442, -10.486], [3.134, -0.002, -10.591], [0.01, 0.019, -10.491], [1.571, 8.178, -10.478], [1.567, 2.726, -10.419], [4.709, 9.954, -9.957], [4.719, 4.541, -9.879], [6.258, 7.283, -9.859], [1.549, 4.534, -9.826], [3.156, 1.819, -9.864], [3.163, 7.278, -9.834], [1.582, 9.988, -9.843], [0.016, 1.824, -9.767], [4.717, 4.538, -7.92], [4.716, 9.982, -7.96], [6.283, 7.267, -7.907], [3.158, 1.809, -7.905], [1.566, 4.545, -7.88], [3.147, 7.263, -7.893], [1.577, 9.99, -7.903], [6.288, 1.811, -7.85], [1.583, 2.722, -7.304], [4.716, 8.18, -7.32], [3.145, 5.448, -7.312], [6.284, 5.452, -7.311], [3.157, 10.891, -7.324], [1.57, 8.17, -7.317], [6.282, 10.882, -7.317], [4.715, 2.727, -7.301], [-0.005, -0.007, -5.433], [3.148, -0.002, -5.437], [1.576, 2.723, -5.423], [-0.005, 5.45, -5.428], [4.715, 2.728, -5.422], [3.146, 5.449, -5.429], [1.57, 8.171, -5.433], [4.716, 8.176, -5.435], [4.716, 9.987, -4.752], [1.573, 9.988, -4.759], [0.0, 1.814, -4.758], [4.716, 4.542, -4.75], [3.146, 1.814, -4.753], [1.571, 4.542, -4.756], [-0.003, 7.267, -4.756], [3.144, 7.266, -4.758], [4.718, 9.988, -2.798], [1.573, 9.988, -2.798], [0.0, 1.816, -2.798], [4.718, 4.54, -2.798], [3.145, 1.816, -2.798], [1.573, 4.54, -2.798], [0.0, 7.264, -2.798], [3.145, 7.264, -2.798], [0.0, 0.0, -2.226], [3.145, 0.0, -2.226], [1.573, 2.724, -2.226], [0.0, 5.448, -2.226], [4.718, 2.724, -2.226], [3.145, 5.448, -2.226], [1.573, 8.172, -2.226], [4.718, 8.172, -2.226], [0.0, 0.0, -0.334], [3.145, 0.0, -0.334], [1.573, 2.724, -0.334], [0.0, 5.448, -0.334], [4.718, 2.724, -0.334], [3.145, 5.448, -0.334], [1.573, 8.172, -0.334], [4.718, 8.172, -0.334], [4.718, 9.988, 0.334], [1.573, 9.988, 0.334], [0.0, 1.816, 0.334], [4.718, 4.54, 0.334], [3.145, 1.816, 0.334], [1.573, 4.54, 0.334], [0.0, 7.264, 0.334], [3.145, 7.264, 0.334], [4.718, 9.988, 2.3], [1.573, 9.988, 2.3], [0.0, 1.816, 2.3], [4.718, 4.54, 2.3], [3.145, 1.816, 2.3], [1.573, 4.54, 2.3], [0.0, 7.264, 2.3], [3.145, 7.264, 2.3], [0.0, 0.0, 2.872], [3.145, 0.0, 2.872], [1.573, 2.724, 2.872], [0.0, 5.448, 2.872], [4.718, 2.724, 2.872], [3.145, 5.448, 2.872], [1.573, 8.172, 2.872], [4.718, 8.172, 2.872], [0.001, -0.004, 4.771], [3.144, -0.008, 4.773], [1.575, 2.726, 4.772], [-0.002, 5.452, 4.771], [4.72, 2.727, 4.769], [3.146, 5.455, 4.771], [1.569, 8.172, 4.775], [4.714, 8.171, 4.777], [4.72, 9.985, 5.426], [1.57, 9.983, 5.433], [0.0, 1.812, 5.409], [4.716, 4.546, 5.42], [3.152, 1.81, 5.406], [1.574, 4.549, 5.413], [-0.003, 7.266, 5.431], [3.139, 7.269, 5.437], [4.714, 4.546, 7.399], [6.296, 1.811, 7.386], [6.281, 7.262, 7.41], [3.164, 1.805, 7.378], [3.131, 7.271, 7.424], [4.725, 9.986, 7.404], [1.567, 9.98, 7.418], [1.578, 4.548, 7.386], [1.59, 2.723, 7.879], [6.292, 5.447, 7.949], [3.144, 5.454, 7.965], [4.727, 2.728, 7.929], [3.148, 10.886, 7.946], [4.711, 8.174, 7.968], [1.55, 8.167, 7.992], [0.0, 0.003, 7.962], [1.62, 2.717, 9.764], [6.301, 5.428, 9.854], [4.74, 2.734, 9.849], [3.14, 5.458, 9.888], [4.698, 8.183, 9.873], [3.144, 10.878, 9.855], [1.506, 8.167, 9.928], [1.574, 4.512, 10.489], [-0.002, 0.033, 9.899], [3.165, 1.809, 10.46], [1.567, 9.996, 10.562], [4.717, 9.993, 10.558], [6.225, 7.222, 10.597], [4.722, 4.561, 10.562], [6.34, 1.869, 10.451], [3.12, 7.285, 10.557], [1.083, 3.214, 12.723], [5.204, 6.456, 12.924], [4.595, 3.64, 13.021], [2.747, 7.818, 13.05], [4.687, 10.047, 13.12], [1.529, 10.388, 13.083], [3.2, 1.442, 13.039], [2.616, 5.277, 13.264], [0.262, 8.297, 13.866], [0.122, 4.913, 14.545], [-0.307, 1.284, 13.819], [4.23, 6.704, 15.478], [3.988, 2.874, 15.471], [3.512, 10.173, 15.419], [2.222, 5.012, 16.028], [2.035, 8.028, 15.952], [1.866, 1.383, 15.417], [5.269, 4.692, 16.872], [5.519, 8.74, 16.414], [5.521, 0.949, 16.467], [0.488, 6.686, 17.617], [1.304, 10.261, 17.209], [1.01, 2.962, 17.322], [3.168, 4.705, 18.433], [3.642, 8.467, 18.304], [3.481, 1.024, 18.004], [5.193, 5.907, 19.672], [5.555, 10.258, 18.971], [5.315, 2.834, 19.075], [2.212, 6.777, 19.629], [2.237, 10.372, 19.722], [2.305, 2.611, 19.625], [0.99, 4.668, 20.627], [0.114, 8.252, 20.339], [0.337, 1.135, 20.656]]}, "structure_relaxed_in_r2scan": {"lattice_angstrom": [[6.291, 0.0, 0.0], [0.0, 10.896, 0.0], [0.528, 3.9, 36.48]], "species": ["Ga", "Ga", "Ga", "Au", "Au", "Au", "Au", "Au", "Au", "Ga", "Ga", "Ga", "Ga", "Ga", "Ga", "N", "N", "N", "N", "N", "N", "N", "N", "Ga", "Ga", "Ga", "Ga", "Ga", "Ga", "Ga", "Ga", "N", "N", "N", "N", "N", "N", "N", "N", "Al", "Al", "Al", "Al", "Al", "Al", "Al", "Al", "N", "N", "N", "N", "N", "N", "N", "N", "Ga", "Ga", "Ga", "Ga", "Ga", "Ga", "Ga", "Ga", "N", "N", "N", "N", "N", "N", "N", "N", "Al", "Al", "Al", "Al", "Al", "Al", "Al", "Al", "N", "N", "N", "N", "N", "N", "N", "N", "Ga", "Ga", "Ga", "Ga", "Ga", "Ga", "Ga", "Ga", "N", "N", "N", "N", "N", "N", "N", "N", "Al", "Al", "Al", "Al", "Al", "Al", "Al", "Al", "N", "N", "N", "N", "N", "N", "N", "N", "Ga", "Ga", "Ga", "Ga", "Ga", "Ga", "Ga", "Ga", "N", "N", "N", "N", "N", "N", "N", "N", "Al", "Al", "Al", "Al", "Al", "Al", "Al", "Al", "N", "N", "N", "N", "N", "N", "N", "Ga", "N", "Ga", "Ga", "Ga", "Ga", "Ga", "Ga", "Ga", "Au", "Au", "Au", "Au", "Au", "Au", "Ga", "Ga", "Ga", "Ga", "Ga", "Ga", "Ga", "Ga", "Au", "Au", "Au", "Au", "Au", "Au", "Ga", "Ga", "Ga", "Ga", "Ga", "Ga", "Au", "Au", "Au", "Au", "Au", "Au", "Ga", "Ga", "Ga"], "cartesian_positions_angstrom": [[3.689, 6.51, -15.208], [3.129, 2.632, -14.763], [3.585, 9.381, -14.89], [1.509, 4.686, -14.487], [0.967, 9.616, -14.085], [4.708, 0.667, -14.096], [4.726, 4.614, -13.866], [4.307, 7.772, -12.911], [1.678, 2.7, -12.598], [0.144, 5.71, -12.431], [5.131, 2.678, -12.393], [2.908, 5.465, -12.377], [1.606, 7.9, -12.433], [0.24, 0.383, -12.383], [2.806, 0.253, -12.536], [6.298, 5.457, -10.489], [4.754, 2.71, -10.49], [4.696, 8.141, -10.596], [3.121, 5.433, -10.459], [3.128, 0.009, -10.599], [0.005, 0.02, -10.502], [1.569, 8.172, -10.497], [1.574, 2.729, -10.375], [4.702, 9.956, -9.985], [4.721, 4.542, -9.869], [6.255, 7.29, -9.865], [1.554, 4.536, -9.794], [3.159, 1.813, -9.859], [3.158, 7.276, -9.85], [1.578, 9.985, -9.873], [0.017, 1.813, -9.767], [4.717, 4.537, -7.897], [4.714, 9.983, -7.96], [6.283, 7.268, -7.899], [3.158, 1.807, -7.89], [1.568, 4.545, -7.846], [3.144, 7.263, -7.891], [1.576, 9.989, -7.911], [6.29, 1.809, -7.84], [1.583, 2.72, -7.302], [4.713, 8.182, -7.332], [3.147, 5.451, -7.307], [6.283, 5.455, -7.306], [3.155, 10.888, -7.332], [1.57, 8.172, -7.326], [6.281, 10.878, -7.327], [4.717, 2.726, -7.299], [-0.004, -0.009, -5.431], [3.148, -0.004, -5.434], [1.577, 2.722, -5.413], [-0.004, 5.453, -5.416], [4.717, 2.727, -5.412], [3.148, 5.451, -5.417], [1.571, 8.173, -5.431], [4.716, 8.177, -5.434], [4.716, 9.986, -4.758], [1.573, 9.987, -4.764], [0.001, 1.811, -4.763], [4.717, 4.543, -4.753], [3.147, 1.811, -4.757], [1.572, 4.542, -4.76], [-0.003, 7.27, -4.761], [3.145, 7.268, -4.762], [4.718, 9.988, -2.798], [1.573, 9.988, -2.798], [0.0, 1.816, -2.798], [4.718, 4.54, -2.798], [3.145, 1.816, -2.798], [1.573, 4.54, -2.798], [0.0, 7.264, -2.798], [3.145, 7.264, -2.798], [0.0, 0.0, -2.226], [3.145, 0.0, -2.226], [1.573, 2.724, -2.226], [0.0, 5.448, -2.226], [4.718, 2.724, -2.226], [3.145, 5.448, -2.226], [1.573, 8.172, -2.226], [4.718, 8.172, -2.226], [0.0, 0.0, -0.334], [3.145, 0.0, -0.334], [1.573, 2.724, -0.334], [0.0, 5.448, -0.334], [4.718, 2.724, -0.334], [3.145, 5.448, -0.334], [1.573, 8.172, -0.334], [4.718, 8.172, -0.334], [4.718, 9.988, 0.334], [1.573, 9.988, 0.334], [0.0, 1.816, 0.334], [4.718, 4.54, 0.334], [3.145, 1.816, 0.334], [1.573, 4.54, 0.334], [0.0, 7.264, 0.334], [3.145, 7.264, 0.334], [4.718, 9.988, 2.3], [1.573, 9.988, 2.3], [0.0, 1.816, 2.3], [4.718, 4.54, 2.3], [3.145, 1.816, 2.3], [1.573, 4.54, 2.3], [0.0, 7.264, 2.3], [3.145, 7.264, 2.3], [0.0, 0.0, 2.872], [3.145, 0.0, 2.872], [1.573, 2.724, 2.872], [0.0, 5.448, 2.872], [4.718, 2.724, 2.872], [3.145, 5.448, 2.872], [1.573, 8.172, 2.872], [4.718, 8.172, 2.872], [0.008, 0.003, 4.768], [3.15, -0.003, 4.77], [1.582, 2.726, 4.767], [0.005, 5.455, 4.765], [4.728, 2.729, 4.764], [3.155, 5.459, 4.764], [1.575, 8.178, 4.769], [4.721, 8.177, 4.772], [4.729, 9.993, 5.431], [1.576, 9.989, 5.439], [0.007, 1.818, 5.423], [4.724, 4.547, 5.423], [3.16, 1.815, 5.416], [1.583, 4.551, 5.412], [0.005, 7.27, 5.432], [3.146, 7.274, 5.437], [4.73, 4.55, 7.386], [6.31, 1.824, 7.392], [6.296, 7.27, 7.398], [3.177, 1.814, 7.376], [3.144, 7.282, 7.407], [4.741, 10.0, 7.396], [1.578, 9.991, 7.413], [1.595, 4.554, 7.366], [1.609, 2.739, 7.907], [6.311, 5.45, 7.952], [3.16, 5.462, 7.965], [4.737, 2.74, 7.958], [3.162, 10.896, 7.963], [4.726, 8.186, 7.968], [1.564, 8.177, 8.003], [0.015, 0.015, 7.985], [1.656, 2.745, 9.781], [6.332, 5.429, 9.834], [4.753, 2.75, 9.868], [3.168, 5.477, 9.862], [4.716, 8.203, 9.856], [3.162, 10.883, 9.852], [1.528, 8.177, 9.928], [1.606, 4.546, 10.534], [0.021, 0.049, 9.917], [3.18, 1.81, 10.522], [1.59, 10.004, 10.593], [4.733, 10.002, 10.565], [6.239, 7.225, 10.598], [4.745, 4.595, 10.586], [6.364, 1.898, 10.465], [3.152, 7.287, 10.555], [0.892, 3.133, 12.71], [5.208, 6.48, 12.827], [4.466, 3.734, 13.037], [2.702, 7.753, 13.036], [4.65, 10.033, 13.123], [1.583, 10.322, 13.136], [3.12, 1.506, 13.018], [2.394, 5.246, 13.14], [0.24, 8.259, 13.912], [0.049, 4.985, 14.562], [-0.468, 1.296, 13.847], [4.138, 6.533, 15.332], [3.895, 2.824, 15.453], [3.485, 10.301, 15.483], [2.169, 4.891, 15.997], [2.063, 8.046, 15.988], [1.746, 1.414, 15.328], [5.219, 4.617, 16.886], [5.41, 8.645, 16.284], [5.454, 0.983, 16.494], [0.46, 6.629, 17.529], [1.268, 10.293, 17.201], [0.926, 2.898, 17.404], [3.144, 4.642, 18.446], [3.65, 8.343, 18.321], [3.511, 0.892, 18.15], [5.168, 5.966, 19.614], [5.533, 10.178, 18.857], [5.244, 2.91, 19.198], [2.111, 6.709, 19.607], [2.151, 10.236, 19.773], [2.28, 2.528, 19.658], [0.896, 4.569, 20.62], [0.06, 8.258, 20.322], [0.274, 1.072, 20.637]]}}], "notes_on_the_results": {"notes": ["the search could add or remove atoms at the chemical potentials given, as if from a reservoir, and the interface energy includes what that gained; had the two crystals been their only source, with pure elements left over or the alloy's proportions shifted, the same cells would give 1.34 J/m², or less if those elements reacted in turn"]}, "run_times": ["structure search with the learned potential PET-MAD, 2 runs (194 to 204 atoms): 981 to 1,103 s each on 16 vCPUs (AMD EPYC).", "r²SCAN relaxation in our DFT code, 2 runs (194 to 204 atoms): 470 to 538 s each on 16 vCPUs (Intel Xeon).", "r²SCAN single point in our DFT code (204 atoms): 1,963 s on 16 vCPUs (AMD EPYC).", "r²SCAN single point in our DFT code (194 atoms): 312 s on 16 vCPUs (AMD EPYC)."]}